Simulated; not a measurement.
{"formula": "SnTe2", "space_group": "P2_1/m", "property": "optical response and colour of a metal", "method": {"name": "r²SCAN+rVV10", "program": "dft", "known_error": "In our tests on 21 metals, its reflectance near 633 nm missed the measured one by 4 percentage points in the median, but by 19 to 28 in copper, TiN and AuAl₂, and in an earlier test by 38 in VN."}, "notes": ["The spectrum is that of independent particles, without local fields or spin–orbit coupling. The free electrons' damping isn't calculated, but taken as 0.1 eV. The transitions between bands are smeared by 0.1 eV, and their lifetimes, which would smooth peaks and dips, are left out.", "A reflectance is a flat surface's at normal incidence, and the colour is that of its mirror reflection in daylight. They and ε are means over polarisations. The film is free-standing and has that mean ε, and the sunlight is AM1.5G. The sphere is far smaller than the wavelength, and a value for a range is a mean over photon energy. The dip is the lowest clear local minimum from 390 to 750 nm, and its place is only rough.", "The lowest plasmon is taken as the first energy at which ε₁ rises through zero with an ε₂ under 2, or under 5 if that zero is sharp. The strongest peak of energy loss can lie far higher. Over 8 eV ε₁ often grazes zero, so the plasmon can be many eV wide, and another zero could have counted. Its energy hasn't been tested against measurement."], "structure": {"cell": {"a": 6.234, "b": 4.261, "c": 7.416, "beta": 100.94}, "sites": [["Sn", "2e", 0.0328, 0.25, 0.237], ["Te", "2e", 0.2659, 0.25, 0.9255], ["Te", "2e", 0.6748, 0.25, 0.5383]], "relaxed_in": "r²SCAN+rVV10", "starting_structure": "a calculated one from the Open Quantum Materials Database"}, "values": {"unscreened_plasma_energy_of_free_electrons_eV": 2.17, "least_unscreened_plasma_energy_over_polarisations_eV": 0.81, "polarisation_of_plasmon_and_onset": "in the direction in which the crystal conducts best", "lowest_plasmon_eV": 15.63, "interband_onset_eV": null, "reflectance_percent": {"450 nm": 53, "550 nm": 54, "633 nm": 57, "650 nm": 58}, "permittivity_at_633_nm": {"ε1": -4.2, "ε2": 17}, "dip_in_reflectance": {"wavelength_nm": 400, "reflectance_percent": 53}, "interband_ε2": {"0.5 eV": 72, "0.75 eV": 43, "1 eV": 39, "1.25 eV": 41, "1.5 eV": 31, "2 eV": 17, "3 eV": 13, "5 eV": 7.0}, "plasmonic_quality_−ε1/ε2_at_633_nm": 0.25, "colour_CIELAB": {"L*": 78, "a*": 2, "b*": 1, "C*": 2}, "sunlight_absorbed_by_an_opaque_piece_percent": 43, "daylight_through_a_10_nm_film_percent": 29, "width_of_hyperbolic_range_eV": 0.0, "absorption_of_a_small_sphere_in_water_um2_per_um3": {"400 to 700 nm": 13, "700 to 1350 nm": 3.0}, "mean_interband_ε2_from_800_to_2500_nm": 44}, "ground_state": {"method": "r²SCAN+rVV10", "program": "dft", "energy_above_hull_meV_per_atom": 48, "magnetic_order": "none"}, "notes_on_the_results": {"notes": ["The free electrons' plasma energy is 2.17 eV (3.0 along b, 2.2 at 26° from a and 0.8 at 16° from c). The plasmon is given for light polarised in the direction in which the crystal conducts best. That polarisation's ε₁ first rises through zero at 0.19 eV, but with an ε₂ of 234 that is too damped to count as a plasmon. The lowest zero that is sharp, or has little loss, is the plasmon at 15.63 eV.", "Up to 8 eV, the mean ε₂ of the transitions between bands has local peaks of 75 at 0.5 eV and 14 at 3.4 eV. For light polarised in the direction in which the crystal conducts best, the ε₂ of the transitions between bands is already over 1 at 0.3 eV, the lowest energy that is looked at, so no onset is given. A clear window, in which it stays under 1 just above the plasmon, is looked for only where the plasmon lies under 5 eV.", "At 633 nm, by axis, ε is −15 + 27i at 30° from a, −9.6 + 16i along b and 12 + 8.2i at 19° from c. Depending on the polarisation, the reflectance runs from 36 to 70%, a contrast of 34 points.", "The absorption of a small sphere of it in water has no strong, clear peak between 0.5 and 5 eV, but rises to 76 μm² per μm³ by 5 eV. The sphere's plasmon needs ε₁ near −3.5 and a small ε₂.", "From 0.55 eV to 3.67 eV, ε₁ is negative for one polarisation and positive for another. But to count as hyperbolic it has to be larger in size than ε₂ in both, and no such range is 0.05 eV wide. Within that stretch it comes nearest at 1.76 eV, where ε is −16 + 20i along b and 13 + 8.2i at 19° from c.", "The remaining notes are on the crystal's structure and ground state.", "Another structure of this formula, one built by analogy with a form of SnS₂, in space group P6_3mc, lies 5 meV per atom below the crystal."]}, "run_times": {"this_property": ["r²SCAN+rVV10 single point with independent-particle optics (6 atoms, 294 k-points, 147-point k-mesh for the optics, 100 bands, k·p interpolation between the k-points): 74 s on 4 vCPUs (AMD EPYC)."]}}